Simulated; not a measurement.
{"formula": "Zr2Ni3Pt3", "space_group": "Pmmm", "property": "orbital make-up of the electronic states", "method": {"name": "r²SCAN, with Löwdin's projections of the states", "program": "our DFT code", "known_error": "In our tests on 61 crystals, our DFT code and VASP agreed within 0.05 eV on a centre and 1 point on a share nine times in ten, but another choice of orbitals often changes a share by 10 to 60% of itself, and typically moves a centre by 0.1 eV, or by 0.3 for an early metal's d and 0.7 for a metal's p."}, "notes": ["Our DFT code projects the states on free atoms' orbitals, made orthogonal by Löwdin's method, and our own script averages over energy, so counts and shares are approximate.", "A shell's centre is the mean energy of the middle 80% of its filled states, over all its element's atoms, and its marks are the means around their 10% and 90% points. Its count includes its share of the bonds, so a formally empty shell has one too.", "Energies are from the Fermi level, and states are counted down to −12 eV, or −17 for Zr 4d. A shell may have gaps between its marks, so its centre is a mean and needn't be a level. Weight in a distant band can pull a mark far out, and the centre too.", "Densities of states are of both spins, and are converged to about 5%, except beside narrow peaks and in dips. Those at the Fermi level are averaged over about 0.1 eV, so beside a steep edge they take in its tail.", "The rest of the states lies in shells that aren't named, such as most elements' outer s, or in no orbital, as between the atoms. Most metals' empty p shells aren't projected on, so their neighbours' counts and shares take in part of that weight.", "These states are calculated without spin–orbit coupling, which would split Pt 5d."], "values": {"filled_shells": {"Zr 4d": {"electrons_per_atom": 3.0, "centre_eV": -4.17, "lower_mark_eV": -6.6, "upper_mark_eV": -1.8}, "Ni 3d": {"electrons_per_atom": 8.9, "centre_eV": -2.42, "lower_mark_eV": -4.1, "upper_mark_eV": -1.4}, "Pt 5d": {"electrons_per_atom": 8.9, "centre_eV": -4.66, "lower_mark_eV": -6.4, "upper_mark_eV": -2.3}}, "states_at_the_fermi_level_per_eV_per_atom": 0.24, "mean_states_per_eV_per_atom_in_ranges_from_the_fermi_level": {"−1.5 to 0 eV": 0.42, "−0.3 to 0 eV": 0.072, "0 to 0.3 eV": 0.74, "0 to 1.5 eV": 1.08}, "shares_at_the_fermi_level_percent": {"Ni 3d": 37, "Zr 4d": 23, "Pt 5d": 6, "the rest": 35}, "states_at_the_fermi_level_per_eV_per_atom_of_its_element": {"Zr 4d": 0.22, "Ni 3d": 0.24, "Pt 5d": 0.038}}, "structure": {"cell": {"a": 3.862, "b": 3.923, "c": 7.75}, "sites": [["Zr", "2q", 0, 0, 0.244], ["Ni", "1b", 0.5, 0, 0], ["Ni", "2t", 0.5, 0.5, 0.246], ["Pt", "1d", 0.5, 0, 0.5], ["Pt", "1e", 0, 0.5, 0], ["Pt", "1g", 0, 0.5, 0.5]], "relaxed_in": "r²SCAN", "starting_structure": "a calculated one from the Alexandria database"}, "ground_state": {"method": "r²SCAN", "program": "our DFT code", "energy_above_hull_meV_per_atom": 35, "magnetic_order": "none"}, "notes_on_the_results": {"notes": ["Within 1.5 eV of the Fermi level the density of states, per eV and atom and averaged over about 0.1 eV, is highest (1.47) at +0.55 eV. It stays above half of that from +0.18 to +1.48 eV. Within 1.5 eV of the Fermi level it is lowest (0.042) at −0.25 eV."]}, "run_times": {"this_property": ["Our DFT code, r²SCAN single point with density of states (8 atoms, 405 k-points, 2,601-point k-mesh for the density of states): 21 s on 16 vCPUs (AMD EPYC)."]}}